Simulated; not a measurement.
{"formula": "Sm3AlC", "space_group": "Pm-3m", "property": "orbital make-up of the electronic states", "method": {"name": "r²SCAN, with Löwdin's projections of the states", "program": "our DFT code", "known_error": "In our tests on 61 crystals, our DFT code and VASP agreed within 0.05 eV on a centre and 1 point on a share nine times in ten, but another choice of orbitals often changes a share by 10 to 60% of itself, and typically moves a centre by 0.1 eV, or by 0.3 for an early metal's d and 0.7 for a metal's p."}, "notes": ["Our DFT code projects the states on free atoms' orbitals, made orthogonal by Löwdin's method, and our own script averages over energy, so counts and shares are approximate.", "A shell's centre is the mean energy of the middle 80% of its filled states, over all its element's atoms, and its marks are the means around their 10% and 90% points. Its count includes its share of the bonds, so a formally empty shell has one too.", "Energies are from the Fermi level, and states are counted down to −17 eV. A shell may have gaps between its marks, so its centre is a mean and needn't be a level. Weight in a distant band can pull a mark far out, and the centre too.", "Densities of states are of both spins, and are converged to about 5%, except beside narrow peaks and in dips. Those at the Fermi level are averaged over about 0.1 eV, so beside a steep edge they take in its tail.", "The rest of the states lies in shells that aren't named, such as most elements' outer s, or in no orbital, as between the atoms. Most metals' empty p shells aren't projected on, so their neighbours' counts and shares take in part of that weight.", "The d shell of Sm is wide enough to take in part of the neighbours' states, so its weight in the filled states and at the Fermi level can be too high.", "The remaining notes are on the crystal's structure and ground state.", "Sm is calculated as trivalent, with its 4f electrons held in the core, so their moment and levels are left out. Its PAW file is pslibrary's, regenerated with an added f projector that was set by agreement with VASP."], "structure": {"cell": {"a": 5.013}, "sites": [["Sm", "3c", 0, 0.5, 0.5], ["Al", "1a", 0, 0, 0], ["C", "1b", 0.5, 0.5, 0.5]], "relaxed_in": "r²SCAN", "starting_structure": "a calculated one from the Materials Project"}, "values": {"filled_shells": {"Sm 5d": {"electrons_per_atom": 2.0, "centre_eV": -1.58, "lower_mark_eV": null, "upper_mark_eV": -0.4}, "Al 3p": {"electrons_per_atom": 2.5, "centre_eV": -0.88, "lower_mark_eV": -2.2, "upper_mark_eV": -0.3}, "C 2p": {"electrons_per_atom": 3.2, "centre_eV": -1.76, "lower_mark_eV": -3.0, "upper_mark_eV": -0.6}}, "states_at_the_fermi_level_per_eV_per_atom": 0.26, "mean_states_per_eV_per_atom_in_ranges_from_the_fermi_level": {"−1.5 to 0 eV": 1.01, "−0.3 to 0 eV": 0.31, "0 to 0.3 eV": 0.31, "0 to 1.5 eV": 0.4}, "shares_at_the_fermi_level_percent": {"Sm 5d": 48, "C 2p": 28, "Al 3p": 18, "the rest": 5}, "states_at_the_fermi_level_per_eV_per_atom_of_its_element": {"Sm 5d": 0.21, "Al 3p": 0.24, "C 2p": 0.37}}, "ground_state": {"method": "r²SCAN", "program": "our DFT code", "energy_above_hull_meV_per_atom": 0, "magnetic_order_without_4f_moments": "none"}, "notes_on_the_results": {"notes": ["Part of Sm 5d lies far down, among the s bands, which pull its lower mark down to −5.7 eV, so that isn't given as a value.", "Within 1.5 eV of the Fermi level the density of states, per eV and atom and averaged over about 0.1 eV, is highest (1.50) at −0.45 eV. It stays above half of that from −1.28 to −0.28 eV. Within 1.5 eV of the Fermi level it is lowest (0.21) at −0.05 eV."]}, "run_times": {"this_property": ["Our DFT code, r²SCAN single point with density of states (5 atoms, 7×7×7 k-mesh, 13×13×13 k-mesh for the density of states): 10 s on 4 vCPUs (AMD EPYC)."]}}